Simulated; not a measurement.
{"formula": "PaRu3H", "space_group": "Pm-3m", "property": "plasma frequency and Fermi velocity", "method": {"name": "r²SCAN", "program": "The DFT code and BoltzTraP2 26.3.1", "known_error": "In our tests on 28 metals, its plasma frequencies missed the measured ones by 13% in the median and were mostly too high, most of all in the magnets Fe and FeSn, at 1.7 and 2.6 times the measured."}, "notes": ["BoltzTraP2 interpolated the bands from 140 irreducible k-points. The sums over the Fermi surface are at 300 K, without spin–orbit coupling. The plasma frequency is Drude's, unscreened. All electrons are taken to have one mean free path λ, which isn't calculated. Correlations that make electrons heavier are left out.", "In reality an actinide's 5f bands are much changed by spin–orbit coupling and by correlation, which are left out, so these figures are only a rough guide wherever those bands reach the Fermi level.", "The remaining notes are on the crystal's structure and ground state.", "Few compounds of Pa have been made, so a missing competing phase is likelier than usual.", "DFT can miss strong correlation in the 5f bands of protactinium, so the real states at the Fermi level may be quite different."], "values": {"plasma_frequency_eV": 6.91, "rms_fermi_velocity_1e5_m_per_s": 6.09, "resistivity_times_mean_free_path_1e-16_ohm_m2": 6.68}, "structure": {"cell": {"a": 4.053}, "sites": [["Pa", "1a", 0, 0, 0], ["Ru", "3c", 0, 0.5, 0.5], ["H", "1b", 0.5, 0.5, 0.5]], "relaxed_in": "r²SCAN", "starting_structure": "a calculated one from the Open Quantum Materials Database"}, "ground_state": {"method": "r²SCAN", "program": "dft", "energy_above_hull_meV_per_atom": 0, "magnetic_order": "none"}, "notes_on_the_results": {"notes": ["On their own k-mesh, these sums have 0.66 states per eV and atom at the Fermi level."]}, "run_times": {"this_property": ["r²SCAN single point with band energies, 3 runs (5 atoms, 686 k-points): from 4 s (bands at 55 k-points) to 11 s (bands at 320 k-points) on 4 vCPUs (AMD EPYC), summing to 19 s.", "BoltzTraP2, band interpolation and Boltzmann transport, 2 runs (5 atoms, 7 bands): 8 s (140 irreducible k-points) and 9 s (55 irreducible k-points) on 4 vCPUs (AMD EPYC).", "Together these used 2.4 vCPU-minutes."]}}